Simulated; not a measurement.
{"film": "amorphous InGaZnO₄ (cooled at 270 K/ps)", "defect": "one H in an oxygen vacancy", "method": "Plane-wave PAW DFT in VASP 6.6.1, with the potentials In_d, Ga_d_GW, Zn, O and H, at 450 eV, in a periodic amorphous cell of about 72 metal atoms, made self-consistent at the one k-point (¼, ¼, ¼). Each run begins with a rough one in PBEsol, which in a charged cell gives a BRMIX warning, as it starts from neutral atoms. Every run is a single point at a structure that r²SCAN relaxed in our DFT code, in a cell that a learned potential had quenched. A defect's structure is a minimum from a search about one site. It needn't be the lowest there, nor its charge the stable one. The cell has one defect for about 100 O, and a uniform background cancels any charge. Its O are matched to the perfect film's by the least movement, which also names any vacant site, and a distance from the defect is from the nearest of that site and its H. r²SCAN and LAK are meta-GGAs, and HSE06 is a screened hybrid. A quadrupole coupling, as NMR sees it, is C_Q = eQV_zz/h, where V_zz is the largest principal value in size of the electric field gradient at the nucleus, with the atoms at rest and no spin. η is that tensor's asymmetry, from 0 to 1, and near 1 the sign of C_Q means little. Q is 2.85783 for ²H, −25.58 for ¹⁷O, 772 for ¹¹⁵In, 107 for ⁷¹Ga and 122 for ⁶⁷Zn, in mb (Pyykkö, Mol. Phys. 116, 1328, 2018), the last good to 8%. The cores are frozen, so their polarisation is left out. The atoms described are any H, any hydroxyl's O, the nearest metal to any H on metal and, where electrons are trapped, the nearby metal or pair of metals whose spheres gain most s electrons in r²SCAN. Beside an H, those must also match the metals that hold the electrons in our DFT code. If that leaves no O or no metal, the most changed one is added, which is that within 4 Å whose 1s level the defect moves most, up or down. In, Ga and Zn count as bonded to O within 2.65, 2.35 and 2.5 Å, and to H within 2.45, 2.2 and 2.25, and H to O within 1.3.", "film's_making": "The film is modelled by 8 cubic, periodic and stoichiometric cells of 168 atoms, with no surface and no hydrogen of their own. A learned potential cooled each from a melt, at 270 K/ps from 1,900 to 700 K, at no pressure. r²SCAN relaxed the cells to zero pressure, though a cube keeps a shear stress of about 1 GPa, and aged them: it put a vacancy (neutral, and +2) or a proton at each O, or a hydride beside each metal atom, relaxed, undid that and relaxed again, and kept any form that was over 0.04 eV lower with no O–O or metal–metal bond. A wider search can still find lower ones. A sputtered or ALD film isn't made so, and its structure may differ.", "known_errors": "Against PySCF's r²SCAN with all electrons in 11 small molecules, the gradients at In, Ga and Zn were on average 10 to 12% too small with the usual potentials, and 2 to 4% with semicore ones, which free the next s and p shells. With either they were about 4% too small at O, and 3% too large at H. In four cells of amorphous InGaZnO₄, semicore potentials raised In's by 10%, Ga's by 9% and Zn's by 4%. No value here is corrected for that. In five defects' cells with the usual potentials, a cutoff of 600 eV or four k-points moved an element's in r²SCAN by under 1% on average. No larger cell was tried, and no second code has repeated a film.", "lab_check": "Against seven measured couplings of Zn, Ga and O in crystalline oxides and hydroxides, r²SCAN's median miss was 20%, which misses our bar of 15%, LAK's 20% and HSE06's 18%. r²SCAN's were 20 to 26% too small at three Ga, 43% at the one Zn, and up to 17% too large at three O. With semicore potentials, which we tried afterwards, its median miss was 18%. We found none at In or H, or in a film.", "series": "Quadrupole couplings: single H atoms in oxygen vacancies in amorphous InGaZnO₄ (cooled at 270 K/ps)", "cell": {"name": "cell 8, site 125", "atoms_with_no_defect": "In24 Ga24 Zn24 O96", "side_Å": 12.96, "film's_density_g/cm³": 5.75}, "charge": "−1", "hydrogen_is": "H on metal", "metals_about_the_vacant_site_in_the_perfect_film": "InZn3", "atoms_within_4_Å_of_the_defect_or_described_below,_by_their_numbers_in_this_cell,_xyz_in_Å": "the vacant site: 1.88 -2.62 1.44; H 167: 0.00 0.00 0.00; In 20: 2.66 -1.26 1.29; Zn 68: 0.13 1.17 1.17; Zn 52: -1.39 -0.80 -0.43; In 18: 1.84 -4.38 1.29; Zn 63: 1.81 -2.60 3.43; Zn 70: 1.81 0.90 -1.22; O 84: 0.05 2.00 -1.75; O 101: 1.71 0.41 2.13; O 114: 1.02 -4.38 3.41; O 142: -1.01 -2.40 -1.32; O 160: 2.73 -0.77 -0.73; O 141: -0.22 -4.70 1.05; O 158: -1.07 0.62 2.73; O 76: 1.65 -4.52 -0.91; O 123: -2.67 0.61 -1.33; O 134: -2.68 -1.39 0.90; O 164: -0.06 3.06 1.16; O 163: 2.08 2.66 -0.47; O 157: 3.35 -2.60 4.57; O 78: -1.13 -2.33 3.11; Ga 27: -2.16 -0.90 2.56; O 116: 3.42 -5.72 0.97; Ga 37: -1.48 1.63 -2.73; O 96: 0.89 -1.04 4.43; Zn 53: -0.61 -4.13 -0.69; O 75: 5.43 -3.07 1.95; Ga 45: 0.39 3.57 -0.58; O 109: 4.49 -0.05 1.64; In 22: -1.22 -4.43 2.84; O 94: -3.32 1.45 1.45; O 85: -1.57 -0.10 -3.57; Ga 32: 0.39 0.67 3.90; O 72: 2.45 0.77 -3.06", "about_this_form": ["Its H is bonded as at charge +1, and metals nearby trap the two further electrons. Except in Ga-rich films with no In, such forms nearly always lie over their site's form at +1 in HSE06, even with the Fermi level at the conduction edge.", "The film doesn't go back once this defect is undone, so its changes include a lasting rearrangement."], "nuclei": [{"nucleus": "²H of atom 167", "is": "an H on metal", "neighbours_(and_how_many_O_each_metal_has)": "Zn at 1.66 Å (3 O), Zn at 1.66 Å (3 O); nearest O at 2.66 and 2.76 Å", "C_Q_MHz": {"r²SCAN": 0.065, "LAK": 0.067, "HSE06": 0.068}, "η": {"r²SCAN": 0.47, "LAK": 0.47, "HSE06": 0.48}}, {"nucleus": "¹⁷O of atom 160", "is": "the most changed O within 4 Å", "neighbours_(and_how_many_O_each_metal_has)": "Ga at 1.84 Å (4 O), Zn at 1.97 Å (4 O), In at 2.08 Å (3 O)", "from_the_defect_Å": 2.93, "in_the_perfect_film": "Ga at 1.79 Å (4 O), Zn at 2.01 Å (5 O), In at 2.06 Å (6 O)", "moved_from_there_Å": 0.17, "in_the_perfect_film_in_r²SCAN": {"C_Q_MHz": 5.66, "η": 0.52}, "C_Q_MHz": {"r²SCAN": 5.02, "LAK": 4.62, "HSE06": 5.24}, "η": {"r²SCAN": 0.53, "LAK": 0.58, "HSE06": 0.52}}, {"nucleus": "⁶⁷Zn of atom 68", "is": "the nearest metal to an H on metal", "neighbours": "O at 1.90, 2.00 and 2.04 Å; H at 1.66 Å; nearest metal Ga at 2.80 Å", "from_the_defect_Å": 1.66, "in_the_perfect_film": "O at 1.89, 1.91, 2.10 and 2.11 Å; nearest metal Ga at 2.79 Å", "moved_from_there_Å": 0.28, "in_the_perfect_film_in_r²SCAN": {"C_Q_MHz": -29.2, "η": 0.74}, "C_Q_MHz": {"r²SCAN": -21.2, "LAK": -21.5, "HSE06": -22.1}, "η": {"r²SCAN": 0.4, "LAK": 0.42, "HSE06": 0.43}}, {"nucleus": "¹¹⁵In of atom 20", "is": "a metal with a share of the trapped electrons", "neighbours": "O at 2.08, 2.10 and 2.23 Å; nearest metal Zn at 2.66 Å", "from_the_defect_Å": 1.57, "in_the_perfect_film": "O at 2.06, 2.07, 2.16, 2.17, 2.50 and 2.52 Å; nearest metal Zn at 3.00 Å", "moved_from_there_Å": 2.31, "s_electrons_gained_in_r²SCAN": 0.17, "in_the_perfect_film_in_r²SCAN": {"C_Q_MHz": 220, "η": 0.58}, "C_Q_MHz": {"r²SCAN": 333, "LAK": 334, "HSE06": 346}, "η": {"r²SCAN": 0.83, "LAK": 0.88, "HSE06": 0.88}}, {"nucleus": "⁶⁷Zn of atom 63", "is": "a metal with a share of the trapped electrons", "neighbours": "O at 1.91, 1.94 and 2.07 Å; nearest metal In at 2.66 Å", "from_the_defect_Å": 1.99, "in_the_perfect_film": "O at 1.88, 1.93, 2.05 and 2.09 Å; nearest metal In at 2.90 Å", "moved_from_there_Å": 0.2, "s_electrons_gained_in_r²SCAN": 0.04, "in_the_perfect_film_in_r²SCAN": {"C_Q_MHz": -26.5, "η": 0.45}, "C_Q_MHz": {"r²SCAN": 15.9, "LAK": -15.9, "HSE06": -16.2}, "η": {"r²SCAN": 1.0, "LAK": 0.96, "HSE06": 0.95}}], "other_atoms_within_4_Å": {"columns": "the atom (and its neighbours), its distance from the defect in Å, C_Q in MHz in the perfect film in r²SCAN, the same here in r²SCAN, LAK and HSE06, and η here in r²SCAN", "rows": ["Zn 52 (3 O and 1 H, was 4 O) 1.66 23.2 20.7 20.9 21.4 0.51", "In 18 (4 O, was 5 O) 1.77 212 -216 -208 -233 0.88", "Zn 70 (4 O, was 5 O) 2.36 19.9 25.2 25.7 25.7 0.66", "O 84 (Ga2Zn2) 2.66 -3.29 -2.58 -2.42 -2.72 0.96", "O 101 (In2GaZn, was InZn3) 2.76 3.57 3.11 2.87 3.30 0.29", "O 114 (In2GaZn) 2.78 3.05 3.42 3.33 -3.49 0.99", "O 142 (Zn3, was InZn3) 2.92 3.32 4.71 4.30 4.94 0.65", "O 141 (In2Zn) 2.98 3.88 3.96 3.49 4.24 0.41", "O 158 (Ga2Zn) 2.99 2.62 -3.07 -2.94 -3.21 0.89", "O 76 (In3Zn, was In4Zn) 3.03 3.94 3.95 3.68 4.18 0.78", "O 123 (Ga3Zn) 3.04 -3.24 -3.38 -3.25 -3.48 0.29", "O 134 (Ga2Zn) 3.15 5.71 5.60 5.20 5.79 0.63", "O 164 (GaZn2) 3.28 3.32 4.35 4.12 4.49 0.23", "O 163 (Ga2Zn) 3.41 5.07 5.61 5.32 5.75 0.15", "O 157 (In2Zn) 3.45 4.34 3.60 3.28 3.80 0.89", "O 78 (In2Ga) 3.46 5.09 4.62 4.27 4.86 0.49", "Ga 27 (4 O) 3.47 -12.1 -10.8 -10.8 -11.3 0.74", "O 116 (In2Zn) 3.49 5.88 5.37 4.85 5.68 0.86", "Ga 37 (5 O) 3.51 20.1 -17.2 -17.5 -18.0 0.72", "O 96 (In2GaZn) 3.53 -3.59 -3.69 -3.57 -3.77 0.40", "Zn 53 (4 O) 3.61 43.1 41.7 42.5 42.5 0.31", "O 75 (Ga2Zn) 3.62 4.25 3.73 3.56 3.81 0.77", "Ga 45 (5 O) 3.63 13.6 16.2 16.3 16.7 0.85", "O 109 (In2GaZn, was InGaZn) 3.67 6.08 4.10 3.78 4.31 0.24", "In 22 (6 O) 3.85 164 164 160 172 0.83", "O 94 (InGa2) 3.90 5.50 5.34 5.15 5.45 0.83", "O 85 (InGa2Zn, was InGa2) 3.91 3.01 3.24 2.99 3.46 0.56", "Ga 32 (5 O, was 4 O) 3.98 12.1 19.5 19.9 20.3 0.90", "O 72 (InZn3) 3.99 2.59 2.10 2.01 2.20 0.03"]}, "run_times": ["r²SCAN ground state, with core levels and field gradients, in VASP, 2 runs (168 atoms): 628 to 765 s each on 16 vCPUs (Intel Xeon).", "LAK ground state, with core levels and field gradients, in VASP (168 atoms): 832 s on 16 vCPUs (AMD EPYC).", "HSE06 ground state, with core levels and field gradients, in VASP (168 atoms): 3,011 s on 16 vCPUs (Intel Xeon)."]}